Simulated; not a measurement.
{"formula": "Ca3Hf3MoN8", "space_group": "R-3m", "property": "band gap under pressure", "method": {"name": "r²SCAN, from cells of slightly less and more volume with the shape and atoms relaxed, at 0 K", "program": "dft", "known_error": "In our tests of r²SCAN on nine mostly stiff crystals without moments, the gap's dE/d ln V was on average 1.0 eV from the measured one and its dE/dP 7 meV per GPa, though a soft crystal's error per GPa can be many times that."}, "notes": ["The slopes leave out spin–orbit coupling, which can change them."], "values": {"gap_slope_with_pressure_meV_per_GPa": -6.7, "gap_slope_with_log_volume_eV": 1.14, "least_direct_gap_slope_with_log_volume_eV": 1.14, "hydrostatic_bulk_modulus_GPa": 169}, "structure": {"cell": {"a": 6.405, "c": 16.821}, "sites": [["Ca", "9d", 0.5, 0, 0.5], ["Hf", "9e", 0.5, 0, 0], ["Mo", "3a", 0, 0, 0], ["N", "6c", 0, 0, 0.2626], ["N", "18h", 0.1563, 0.8437, 0.0664]], "relaxed_in": "r²SCAN", "starting_structure": "a calculated one from the Alexandria database"}, "ground_state": {"method": "r²SCAN", "program": "dft", "energy_above_hull_meV_per_atom": 85, "band_gap_eV": 0.54, "band_gap_with_spin_orbit_eV": 0.5, "magnetic_order": "none"}, "notes_on_the_results": {"notes": ["With 2% less and more volume (steps of 0.02 in ln V), and the shape and atoms relaxed, the pressure changes by +3.54 and −3.24 GPa, which is a bulk modulus of 169 GPa. Each 1% of volume changes a by 0.30% and c by 0.41%.", "The r²SCAN gap changes by −24 meV when squeezed and by +22 meV when stretched, so dE/d ln V is 1.14 eV and dE/dP is −6.7 meV per GPa.", "The gap stays direct, so the least direct gap has nearly the same slope.", "The remaining notes are on the crystal's structure and ground state.", "At its size, the gap in r²SCAN is typically 20 to 40% too narrow, by our tests, and can be under half the real one."]}, "run_times": {"this_property": ["r²SCAN relaxation in a fixed cell, 5 runs (15 atoms, 6×6×6 k-mesh): from 8 s (1 step) to 19 s (3 steps) on 16 vCPUs (Intel Xeon), summing to 64 s.", "r²SCAN single point with band energies, 3 runs (15 atoms, 5×5×5 k-mesh): from 29 s (bands at 30 k-points) to 37 s (bands at 26 k-points) on 4 vCPUs (Intel Xeon), summing to 1.7 min.", "Together these used 24 vCPU-minutes."]}}